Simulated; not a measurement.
{"formula": "NiIrO4", "space_group": "I4_1md", "property": "surface energy and work function", "of": {"face": "(1 0 1)", "terminations": ["Ni, with O at 0.81 Å beneath it as cut", "O, with IrO2 at 0.24 Å, O at 0.45 Å and Ir at 1.33 Å beneath it as cut"]}, "method": {"name": "r²SCAN on a slab", "program": "dft", "known_error": "In our r²SCAN tests on four faces of Fe and Ni, work functions were 0.25 to 1.0 eV too low, and Fe's mean surface energy matched measurement; other magnets' are untested."}, "notes": ["The slab was started in the crystal's magnetic order, and no other was tried at the face.", "The surface stress is rough: in our test on one face of a metal, it went from 0.8 to 1.9 N/m with the mesh and the thickness.", "The moments are sizes, for each element's outermost atoms, however deep those lie. Each is within a sphere whose radius is about 0.4 of its atom's shortest bond, so a change in that bond at the face changes the value by that alone.", "The cut breaks 14.7 Ni–O (1.88 to 2.00 Å) and 3.7 Ir–O (1.96 Å) bonds per nm², for the two new faces together.", "The slab's two sides differ, so its energy and stress are their means, and any pair of numbers is in the order of the terminations.", "The slab's atoms weren't shaken in DFT, so any distortion that orders the orbitals at the face may have been missed. In our tests with a U on six faces whose ions have a choice of orbitals, shaking lowered two surface energies, by 12 and 23%.", "The slab is bare and stoichiometric. A learned potential (PET-OMat) chose its cut and starting positions, from which r²SCAN relaxed it, with its middle held. A reconstruction may have been missed, and no other thickness was tried.", "The values leave out spin–orbit coupling.", "The remaining notes are on the crystal's structure and ground state.", "Without a U, r²SCAN can turn an insulating oxide or halide with moments into a metal.", "r²SCAN can give a metal moments that are too large, or that the real one lacks, and can choose the wrong order."], "caution": "Some of these results are doubtful; see the notes after them.", "structure": {"cell": {"a": 6.229, "c": 6.12}, "sites": [["Ni", "4a", 0, 0, 0], ["Ir", "4a", 0, 0, 0.4902], ["O", "8b", 0, 0.1975, 0.2453], ["O", "8b", 0, 0.1951, 0.741]], "relaxed_in": "r²SCAN", "starting_structure": "a calculated one from the Alexandria database", "slab": {"atoms": 36, "thickness_A": 13.1, "surface_cell": {"a": 5.36, "b": 5.36, "gamma": 109.0}}}, "values": {"mean_surface_energy_J_per_m2": 1.52, "work_function_eV": [4.63, 6.12], "mean_tensile_surface_stress_averaged_over_directions_N_per_m": -0.4, "outer_atoms_move_out_from_slab_middle_A": [{"Ni": -0.31}, {"O": -0.03}], "moment_within_spheres_of_topmost_atoms_μB": [{"Ni": 1.32}, {"Ni": 0.83}], "their_moment_within_spheres_in_the_crystal_μB": [{"Ni": 1.07}, {"Ni": 1.07}]}, "ground_state": {"method": "r²SCAN", "program": "dft", "energy_above_hull_meV_per_atom": 0, "magnetic_order": "ferromagnetic"}, "notes_on_the_results": {"notes": ["In r²SCAN+U (U = 2.4 eV on Ni) the crystal is a metal. Here it's relaxed and cut without the U, which our slabs keep only for closed shells, or for magnets with a clear gap. The slab's d or f electrons may still have settled in other orbitals than the crystal's, which isn't checked directly.", "Another cut of this face gives 1.62 J/m², as the mean of its two sides."]}, "run_times": {"this_property": ["The learned potential PET-OMat, first guess at the structure, which DFT may not use (12 atoms): 10 s on 4 vCPUs (Intel Xeon).", "The learned potential PET-OMat, screening and relaxations of candidate slabs, 3 runs (at most 96 atoms): from 66 s (1 face) to 9.2 min (13 faces) on 16 vCPUs, summing to 14 min.", "r²SCAN relaxation in a fixed cell, 4 runs (spin-polarised, cell with vacuum): from 1.7 min (36 atoms, 49 k-points, 7 steps) to 5.2 min (72 atoms, 28 k-points, 7 steps) on 16 vCPUs, summing to 17 min.", "r²SCAN single point, 8 runs (spin-polarised): from 51 s (12 atoms, 1,815 k-points) to 9.2 min (24 atoms, 990 k-points) on 16 vCPUs, summing to 30 min.", "Together these used 16 vCPU-hours.", "These runs were for 4 cuts of its faces together."]}}